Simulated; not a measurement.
{"formula": "K3Mg2NpS6", "space_group": "C2/m", "property": "refractive index and optical absorption", "method": {"name": "r²SCAN by independent particles, moved to HSE06's gap, without excitons, local fields, phonons or spin–orbit coupling", "program": "dft", "known_error": "We have no test on magnets, and in our tests on 54 other crystals with direct gaps over 1.2 eV, it missed the refractive index measured below the gap by 3% on average."}, "notes": ["Spin–orbit coupling, which is left out, splits a partly filled f shell, and may change the gap and this spectrum markedly.", "The onsets share the error of HSE06's gap. We have no test on such magnets, and in our tests on four magnetic dioxides of actinides HSE06 missed the measured gap by 0.3 eV on average.", "The remaining notes are on the crystal's structure and ground state.", "A partly filled 5f shell has several states in r²SCAN, and a calculation can end in one that is up to 0.1 eV per atom above the lowest, with another gap and another ranking of the magnetic orders.", "The ground state's moments on neptunium are the spins alone, without the orbital moments that spin–orbit coupling brings. The real moments on neptunium, and their order, may be quite different, or they may vanish.", "r²SCAN puts the filled 5f levels of neptunium too high and the empty ones too low, so the real gap may be much wider than r²SCAN's.", "r²SCAN can choose the wrong magnetic order, or give one to a crystal that really has none."], "caution": "Some of these results are doubtful; see the notes after them.", "values": {"refractive_index_at_long_wavelengths": 2.22, "electronic_permittivity": 4.91, "refractive_index_at_589_nm": 2.44, "refractive_index_at_589_nm_by_polarisation": {"perpendicular to the ab plane": 2.27, "at 21° from a": 2.46, "at 21° from b": 2.58}, "birefringence_at_long_wavelengths": 0.153, "birefringence_at_589_nm": 0.31, "abbe_number": null, "onset_of_direct_absorption_at_1_per_μm_eV": 2.26, "onset_above_band_gap_eV": 0.33, "onset_of_direct_absorption_at_10_per_μm_eV": 2.83, "direct_absorption_at_589_nm_per_μm": 0.91, "efficiency_of_an_ideal_solar_cell_0.5_μm_thick_by_direct_absorption_percent": 15.8}, "structure": {"cell": {"a": 6.712, "b": 11.691, "c": 7.617, "beta": 107.14}, "sites": [["K", "2a", 0, 0, 0], ["K", "4g", 0, 0.3305, 0], ["Mg", "4h", 0, 0.1667, 0.5], ["Np", "2d", 0, 0.5, 0.5], ["S", "4i", 0.2361, 0, 0.6958], ["S", "8j", 0.2299, 0.3345, 0.6946]], "relaxed_in": "r²SCAN", "starting_structure": "a calculated one from the Alexandria database"}, "ground_state": {"method": "r²SCAN", "program": "dft", "energy_above_hull_meV_per_atom": 47, "magnetic_order": "antiferromagnetic"}, "notes_on_the_results": {"notes": ["Every transition is moved up by 1.08 eV, which makes the least direct gap 2.06 eV, as in HSE06. The band gap in HSE06 is 1.93 eV, and without phonons nothing is absorbed between the two.", "The transition across r²SCAN's least direct gap is forbidden or nearly so: its Kane energy 2|p|²/m is under 0.01 eV. No transition at that point up to 3.0 eV higher has a mean Kane energy of 1 eV.", "Some polarisation reaches 1 per μm at 2.07 eV, and at 2.67 eV all of them do, a spread of 0.59 eV. The first polarisation lies at 22° from b and the last at 36° from c, 57° apart. In between, the strongest absorption falls back to 0.98 per μm, at 2.20 eV.", "Up to 9 eV, the mean ε₂, smoothed by 0.1 eV, has 5 peaks, of which the lowest in energy and the most prominent are 3.0 at 3.0 eV, 4.4 at 5.0 eV, 5.0 at 6.4 eV and 6.0 at 8.1 eV.", "Light of 589 nm lies above the direct gap, so the index there is the real part of a complex one, which we haven't tested and which can change fast with the wavelength. The mean index rises by 0.2019 from 656 to 486 nm, for an Abbe number of 7.1, which doesn't count, since the crystal absorbs at or near those wavelengths.", "Sunlight (AM1.5G) offers 16.2 mA/cm² above the band gap of 1.93 eV, of which a film 500 nm thick on a mirror, with no reflection at its front, absorbs 10.6 by direct transitions. With only the radiative loss of a perfect absorber with that gap, a film's efficiency would be 15.8%. That is as uncertain as the absorption near the edge.", "The shift exceeds the gap that it corrects, so the strength of the absorption near the edge is uncertain. Where that absorption is strong, the index is uncertain too, even at long wavelengths. In a magnet one shift for all transitions is crude, and those within an ion's own shell, which colour many such crystals, are missing. Its magnetic order, with its orbitals, has less symmetry than the given structure, and so adds to any difference between polarisations. Domains, or warmth, would average that part out. With Np, spin–orbit coupling could lower the edge by anything from almost nothing to about 1.2 eV, and no value from this spectrum is corrected for that. If p, d or f levels of Np form a band edge, spin–orbit coupling mixes them, which can brighten a weak or forbidden transition, though not one that parity forbids, and can shrink the spread between polarisations. r²SCAN misplaces the f levels of Np, so the transitions from or to them are unreliable.", "The remaining notes are on the crystal's structure and ground state.", "In its magnetic order, a distortion strains the crystal by up to 0.5%, which is averaged out in the structure that is given."]}, "run_times": {"this_property": ["HSE06 single point with band energies, with its SCF unconverged, 2 runs (24 atoms, 18 k-points, bands at 7 k-points, spin-polarised): 2.5 to 4.4 min each on 32 vCPUs (Intel Xeon).", "PBEsol+U single point, with its SCF unconverged (24 atoms, 6 k-points, spin-polarised): 5.9 min on 4 vCPUs (Intel Xeon).", "PBEsol+U single point, 2 runs (24 atoms, 6 k-points, spin-polarised): 20 s to 7.8 min each on 4 vCPUs (Intel Xeon).", "PBEsol+U search for the lowest filling of the orbitals (24 atoms, 6 k-points, spin-polarised, light settings): 6.2 min on 4 vCPUs (Intel Xeon).", "HSE06 single point with band energies, 2 runs (24 atoms, 18 k-points, spin-polarised): 19 min (bands at 1 k-point) and 26 min (bands at 7 k-points) on 32 vCPUs (Intel Xeon).", "r²SCAN single point with independent-particle optics, 2 runs (24 atoms, 90 k-points, spin-polarised): 3.4 min (1 k-point for the optics, 60 empty bands) and 48 min (129 empty bands, k·p interpolation between the k-points) on 16 vCPUs (Intel Xeon).", "Together these used 43 vCPU-hours."]}}